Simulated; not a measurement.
{"material": "amorphous Mg₂Y₂O₅ on monolayer WSe₂", "family": "amorphous insulators on monolayer channels", "design": {"channel": "WSe2", "host": "Mg", "guest": "Y", "share": 0.5, "nitrogen": 0}, "what": "one periodic stack of amorphous Mg₂Y₂O₅ and monolayer WSe₂, with two interfaces", "formula": "Mg30W12Y30H8O79Se24", "method": "A stack is periodic, with one perfect trigonal prismatic sheet of 12 formula units between the two faces of a film of the insulator. The film was melted and quenched alone by the learned potential PET-MAD, with every mass set to 25 u, and four hydrogens on each face, which extra anions balance (two H₂O in an oxide). Restraints kept it within 21 Å, the anions apart, and each hydrogen on an anion near its face. That potential, with D3's dispersion, laid the sheet on the film and set the stack's height. Then r²SCAN+rVV10 relaxed its atoms for up to about eight steps at Γ, and r²SCAN at one other k-point lined up the sheet and the film's middle by the potentials at their atoms. The insulator's edges are medians over 6 cells of the glass alone, which PET-MAD quenched and r²SCAN relaxed. They are from PBE0 with 1/ε∞ of exact exchange, in one snapshot of PET-MAD's zero-point and 300 K vibrations. The sheet is cut from the 2H crystal, as r²SCAN+rVV10 relaxes that. Its edges are the free sheet's in HSE06, each moved as spin–orbit coupling moves r²SCAN's. The code is our DFT code, but for the crystal, the spin–orbit shifts and the glass's ε∞, which are VASP's.", "check_against_measurements": {"summary": "This method failed its check, against 20 barriers for holes by photoemission on MoS₂ and WS₂ of one or more layers. A change of insulator was 1.31 eV off (root mean square), where 0.5 was allowed and predicting no change gives 1.28. The values were 1.0 eV off, and the worst, one each of TiO₂ and ZnO, 2.5 eV. Three changes of channel on silica were 0.95 eV off, against 0.57. Six conduction edges by internal photoemission were from 0.4 eV too low to 1.4 eV too high. These figures are from before hydrogen was tethered to the anions in the melt. The channel's gap, which the barrier for electrons subtracts, is unchecked, as are the density, the permittivity and the bonds.", "properties": {}}, "caveats": ["The barriers rest on the dipoles of the film's faces, which the potential and the assumed amount of hydrogen set, and the standard errors leave that out. The potential feels no long-range field, and nothing keeps a film unpolarised. So a stack's barriers are for the film's middle, between faces whose own can differ by 2 eV. An insulator that is grown on a sheet may meet it quite differently, and its screening of the sheet's gap isn't included.", "A stack has a gap if r²SCAN gives it over 0.3 eV at its one k-point. The others are averaged in, and the mean is unsound if they are the majority.", "By our own rule, a cell is partly crystallised if its cations' strongest Bragg peak is over half a perfect crystal's. Glassy ones have 0.15 to 0.4 of it, and some lie between.", "The hybrid's gaps of these glasses can miss those of real films by about 2 eV either way. Silica's is 9.9 eV against a measured 8.9 (Afanas'ev and Stesmans, 2000).", "The quick quench leaves defects in some films, such as molecules of water, or silicon with under four anions."], "this_stack": {"electron_barrier_ev": 2.434, "hole_barrier_ev": 1.474, "r2scan_gap_at_one_k_point_ev": 1.639}, "mean_of_all_stacks": {"electron_barrier_ev": 2.53, "hole_barrier_ev": 1.376, "percent_with_a_gap": 100.0}, "partly_crystallised": false, "strongest_bragg_peak_of_the_cations": 0.285, "closest_pair_across_without_hydrogen": {"atoms": "Se–O", "angstrom": 2.91}, "hydrogens_on_no_anion": 0, "oxygens_with_two_or_more_hydrogens": 0, "quench_ps": 14.4, "structure_from_learned_potential": {"lattice_angstrom": [[11.424, 0.0, 0.0], [-5.712, 9.894, 0.0], [0.0, 0.0, 25.951]], "sites_fractional": [["W", 0.1764, 0.6687, 0.0534], ["Se", 0.8428, 0.3349, 0.988], ["Se", 0.842, 0.335, 0.1164], ["W", 0.3435, 0.002, 0.0532], ["Se", 0.0102, 0.6688, 0.9896], ["Se", 0.0087, 0.6664, 0.1176], ["W", 0.1738, 0.1681, 0.0525], ["Se", 0.8443, 0.8347, 0.9922], ["Se", 0.8425, 0.8353, 0.1179], ["W", 0.3437, 0.5043, 0.0522], ["Se", 0.0076, 0.1676, 0.9884], ["Se", 0.0094, 0.1695, 0.1174], ["W", 0.509, 0.8355, 0.0529], ["Se", 0.1762, 0.5019, 0.9896], ["Se", 0.176, 0.5013, 0.1168], ["W", 0.5101, 0.3357, 0.0522], ["Se", 0.1769, 0.0023, 0.9902], ["Se", 0.1775, 0.004, 0.1175], ["W", 0.6752, 0.6673, 0.0538], ["Se", 0.3421, 0.3358, 0.9885], ["Se", 0.3408, 0.3358, 0.1144], ["W", 0.8427, 0.0032, 0.0538], ["Se", 0.5118, 0.6706, 0.9885], ["Se", 0.5085, 0.6686, 0.1173], ["W", 0.6757, 0.1687, 0.0525], ["Se", 0.342, 0.8348, 0.9888], ["Se", 0.3427, 0.8351, 0.1173], ["W", 0.8421, 0.5012, 0.0526], ["Se", 0.5087, 0.1682, 0.9884], ["Se", 0.5097, 0.1697, 0.1168], ["W", 0.0113, 0.8353, 0.0546], ["Se", 0.6763, 0.5027, 0.9885], ["Se", 0.6755, 0.5005, 0.1171], ["W", 0.0084, 0.3345, 0.0528], ["Se", 0.6762, 0.0016, 0.989], ["Se", 0.6751, 0.0024, 0.1172], ["Y", 0.1972, 0.2972, 0.5022], ["O", 0.9946, 0.2807, 0.5604], ["Y", 0.7379, 0.4739, 0.7978], ["O", 0.3754, 0.8138, 0.4845], ["O", 0.0353, 0.0647, 0.4945], ["Mg", 0.487, 0.2857, 0.2856], ["O", 0.2978, 0.6891, 0.6879], ["O", 0.9155, 0.8887, 0.787], ["Mg", 0.5959, 0.1926, 0.7754], ["Mg", 0.2728, 0.9883, 0.3382], ["Y", 0.0694, 0.9491, 0.4249], ["Mg", 0.0255, 0.4645, 0.5767], ["Mg", 0.9238, 0.7463, 0.7456], ["O", 0.8594, 0.1133, 0.6545], ["Y", 0.918, 0.5812, 0.4593], ["O", 0.6837, 0.2479, 0.6076], ["O", 0.636, 0.1963, 0.4945], ["Y", 0.1031, 0.0459, 0.8315], ["Mg", 0.3391, 0.8452, 0.4078], ["O", 0.804, 0.0997, 0.459], ["Mg", 0.8442, 0.6702, 0.5587], ["O", 0.0285, 0.7506, 0.5956], ["O", 0.5941, 0.9134, 0.6835], ["O", 0.8386, 0.1496, 0.3528], ["Y", 0.8539, 0.8044, 0.3196], ["Mg", 0.3387, 0.4166, 0.2616], ["O", 0.3728, 0.5285, 0.8666], ["O", 0.0718, 0.8925, 0.3372], ["O", 0.0556, 0.4178, 0.775], ["O", 0.8057, 0.8065, 0.6816], ["O", 0.7702, 0.8699, 0.8812], ["Y", 0.4266, 0.6533, 0.4547], ["O", 0.1264, 0.6607, 0.416], ["O", 0.1292, 0.2563, 0.8381], ["O", 0.6017, 0.8189, 0.787], ["Y", 0.3416, 0.1486, 0.5924], ["O", 0.9335, 0.6592, 0.812], ["O", 0.2283, 0.1703, 0.7575], ["Y", 0.6815, 0.9285, 0.3841], ["O", 0.2793, 0.9842, 0.4136], ["Mg", 0.4087, 0.7753, 0.3088], ["Y", 0.0684, 0.1928, 0.6216], ["Mg", 0.6853, 0.3472, 0.5435], ["Y", 0.4984, 0.4884, 0.5807], ["O", 0.8859, 0.3961, 0.4217], ["O", 0.8556, 0.6645, 0.3955], ["Mg", 0.0967, 0.4729, 0.3987], ["Y", 0.4334, 0.8207, 0.751], ["O", 0.0993, 0.1288, 0.3803], ["O", 0.89, 0.4483, 0.5282], ["O", 0.5667, 0.583, 0.4119], ["O", 0.4872, 0.4646, 0.6735], ["O", 0.2994, 0.1663, 0.878], ["Y", 0.707, 0.2314, 0.3895], ["Y", 0.3233, 0.5076, 0.6843], ["O", 0.6458, 0.8254, 0.4697], ["Y", 0.1, 0.6688, 0.6575], ["O", 0.9531, 0.4562, 0.6489], ["O", 0.025, 0.8561, 0.8871], ["O", 0.162, 0.2945, 0.2933], ["Mg", 0.958, 0.1501, 0.4119], ["O", 0.0769, 0.5078, 0.8728], ["O", 0.3334, 0.2741, 0.4502], ["Mg", 0.9846, 0.287, 0.3015], ["O", 0.4579, 0.0197, 0.7457], ["Mg", 0.4787, 0.6116, 0.3486], ["O", 0.9052, 0.1492, 0.7696], ["O", 0.7151, 0.0046, 0.5603], ["O", 0.4958, 0.3121, 0.5387], ["O", 0.4451, 0.353, 0.2237], ["O", 0.1263, 0.3258, 0.6857], ["Y", 0.2186, 0.8114, 0.5357], ["O", 0.3144, 0.1586, 0.3128], ["Mg", 0.7395, 0.7194, 0.4438], ["O", 0.8522, 0.6071, 0.2972], ["O", 0.3487, 0.5948, 0.2811], ["Y", 0.2899, 0.3149, 0.3722], ["Y", 0.0588, 0.683, 0.3395], ["Y", 0.6689, 0.4946, 0.3591], ["O", 0.0223, 0.4752, 0.3237], ["Y", 0.7844, 0.9437, 0.7429], ["O", 0.0785, 0.826, 0.6996], ["Mg", 0.1342, 0.281, 0.7604], ["Mg", 0.9793, 0.8591, 0.6411], ["Mg", 0.2292, 0.5248, 0.8204], ["O", 0.7059, 0.2616, 0.7116], ["O", 0.405, 0.5, 0.5084], ["O", 0.9519, 0.9807, 0.2658], ["O", 0.5189, 0.3187, 0.7834], ["Mg", 0.056, 0.9437, 0.5433], ["O", 0.5861, 0.3371, 0.4171], ["Mg", 0.1174, 0.1001, 0.3045], ["O", 0.5462, 0.0248, 0.4089], ["O", 0.1188, 0.0346, 0.615], ["Mg", 0.7581, 0.4129, 0.6564], ["O", 0.4574, 0.7692, 0.3795], ["O", 0.2817, 0.8284, 0.3234], ["Y", 0.5911, 0.9914, 0.4938], ["O", 0.1983, 0.6373, 0.5861], ["O", 0.8538, 0.8955, 0.4015], ["Mg", 0.8489, 0.7614, 0.8485], ["O", 0.2776, 0.3127, 0.5898], ["Y", 0.5623, 0.706, 0.8574], ["Mg", 0.8327, 0.9744, 0.5073], ["O", 0.3249, 0.4524, 0.7634], ["Y", 0.4288, 0.1517, 0.4627], ["O", 0.4739, 0.4439, 0.3192], ["O", 0.2932, 0.7184, 0.8133], ["O", 0.5011, 0.6772, 0.6133], ["Y", 0.9155, 0.2978, 0.7102], ["Y", 0.129, 0.7399, 0.846], ["Mg", 0.5306, 0.4427, 0.4682], ["O", 0.7122, 0.5337, 0.6094], ["O", 0.6641, 0.3212, 0.315], ["Mg", 0.3846, 0.759, 0.618], ["O", 0.4055, 0.1623, 0.673], ["Y", 0.7011, 0.8676, 0.6199], ["Mg", 0.8978, 0.2971, 0.4845], ["O", 0.0252, 0.7923, 0.4939], ["O", 0.2926, 0.503, 0.3917], ["O", 0.6634, 0.5957, 0.8399], ["O", 0.6486, 0.7803, 0.3195], ["O", 0.7922, 0.5564, 0.7185], ["Mg", 0.4211, 0.3084, 0.7198], ["O", 0.7254, 0.5803, 0.4977], ["Y", 0.5547, 0.0838, 0.6626], ["Mg", 0.8461, 0.4316, 0.2821], ["Mg", 0.6822, 0.6024, 0.6761], ["O", 0.7544, 0.2948, 0.8214], ["O", 0.0705, 0.3288, 0.4498], ["O", 0.1992, 0.9284, 0.8067], ["O", 0.2656, 0.0232, 0.5248], ["Y", 0.3708, 0.3574, 0.8329], ["Y", 0.2572, 0.0065, 0.7304], ["O", 0.3863, 0.9319, 0.6041], ["Y", 0.9408, 0.2915, 0.8374], ["Mg", 0.8074, 0.1822, 0.591], ["O", 0.8855, 0.309, 0.2434], ["O", 0.8584, 0.8559, 0.5692], ["H", 0.9056, 0.0073, 0.242], ["H", 0.2545, 0.5503, 0.2923], ["H", 0.8272, 0.2423, 0.2191], ["H", 0.4241, 0.3094, 0.1909], ["H", 0.7986, 0.9046, 0.9154], ["H", 0.3504, 0.1207, 0.8811], ["H", 0.1031, 0.5067, 0.9082], ["H", 0.0259, 0.8727, 0.9235]]}, "structure_after_r2scan": {"lattice_angstrom": [[11.424, 0.0, 0.0], [-5.712, 9.894, 0.0], [0.0, 0.0, 25.951]], "sites_fractional": [["W", 0.213, 0.7582, 0.0646], ["Se", 0.8791, 0.4255, 0.9992], ["Se", 0.8789, 0.4249, 0.1284], ["W", 0.3799, 0.0929, 0.0639], ["Se", 0.0462, 0.7572, 0.001], ["Se", 0.0453, 0.7566, 0.1292], ["W", 0.2127, 0.2594, 0.0637], ["Se", 0.882, 0.9272, 0.001], ["Se", 0.8785, 0.925, 0.1287], ["W", 0.3788, 0.592, 0.0629], ["Se", 0.0456, 0.2585, 0.9992], ["Se", 0.0469, 0.2599, 0.1287], ["W", 0.5461, 0.9255, 0.0636], ["Se", 0.2122, 0.5925, 0.9995], ["Se", 0.2131, 0.5912, 0.1284], ["W", 0.5452, 0.4254, 0.0635], ["Se", 0.2117, 0.0912, 0.0], ["Se", 0.2126, 0.0924, 0.1281], ["W", 0.7128, 0.7586, 0.0638], ["Se", 0.3786, 0.4248, 0.9986], ["Se", 0.3792, 0.4277, 0.1273], ["W", 0.8802, 0.0932, 0.0645], ["Se", 0.5464, 0.7591, 0.9992], ["Se", 0.5453, 0.7582, 0.1278], ["W", 0.7128, 0.259, 0.0635], ["Se", 0.3785, 0.9252, 0.9996], ["Se", 0.3802, 0.9261, 0.1284], ["W", 0.8781, 0.5908, 0.0642], ["Se", 0.5456, 0.2587, 0.999], ["Se", 0.5475, 0.2603, 0.1278], ["W", 0.0464, 0.9247, 0.0651], ["Se", 0.7128, 0.5922, 0.9993], ["Se", 0.7112, 0.5914, 0.1284], ["W", 0.0456, 0.4253, 0.0639], ["Se", 0.7137, 0.0923, 0.9994], ["Se", 0.7121, 0.0922, 0.1281], ["Y", 0.1876, 0.2703, 0.4998], ["O", 0.9915, 0.2597, 0.5589], ["Y", 0.7341, 0.459, 0.7937], ["O", 0.3649, 0.7871, 0.4815], ["O", 0.0233, 0.0384, 0.4909], ["Mg", 0.4741, 0.2552, 0.2829], ["O", 0.2928, 0.679, 0.6855], ["O", 0.9086, 0.8786, 0.7868], ["Mg", 0.5909, 0.1778, 0.7726], ["Mg", 0.2591, 0.9576, 0.335], ["Y", 0.056, 0.9198, 0.4219], ["Mg", 0.0182, 0.4435, 0.5742], ["Mg", 0.9139, 0.735, 0.7429], ["O", 0.8569, 0.0969, 0.6541], ["Y", 0.9067, 0.5541, 0.456], ["O", 0.6817, 0.2286, 0.6045], ["O", 0.6208, 0.1675, 0.4907], ["Y", 0.1041, 0.0377, 0.827], ["Mg", 0.3288, 0.8174, 0.4048], ["O", 0.7937, 0.0752, 0.4568], ["Mg", 0.8353, 0.6491, 0.555], ["O", 0.0211, 0.7318, 0.5926], ["O", 0.5912, 0.8982, 0.682], ["O", 0.8265, 0.1208, 0.3498], ["Y", 0.8411, 0.7739, 0.316], ["Mg", 0.3226, 0.3833, 0.2594], ["O", 0.3697, 0.5163, 0.8674], ["O", 0.0594, 0.8648, 0.3336], ["O", 0.051, 0.4107, 0.7721], ["O", 0.7994, 0.7894, 0.681], ["O", 0.7489, 0.8154, 0.8922], ["Y", 0.4154, 0.6259, 0.4506], ["O", 0.1156, 0.6334, 0.4137], ["O", 0.1289, 0.2476, 0.8348], ["O", 0.6036, 0.8211, 0.7865], ["Y", 0.335, 0.1224, 0.5884], ["O", 0.9281, 0.6473, 0.8101], ["O", 0.2258, 0.1596, 0.7526], ["Y", 0.6702, 0.9006, 0.3797], ["O", 0.2656, 0.9529, 0.4104], ["Mg", 0.3919, 0.7435, 0.3047], ["Y", 0.068, 0.1769, 0.6209], ["Mg", 0.676, 0.3186, 0.5393], ["Y", 0.4879, 0.4642, 0.5782], ["O", 0.8754, 0.3696, 0.4184], ["O", 0.8463, 0.6367, 0.3912], ["Mg", 0.0872, 0.4459, 0.3954], ["Y", 0.4307, 0.8096, 0.7485], ["O", 0.0893, 0.1016, 0.3784], ["O", 0.8815, 0.4219, 0.5248], ["O", 0.5556, 0.5547, 0.4079], ["O", 0.481, 0.45, 0.6722], ["O", 0.3006, 0.159, 0.8744], ["Y", 0.6953, 0.2027, 0.3876], ["Y", 0.3222, 0.4994, 0.6822], ["O", 0.634, 0.7985, 0.466], ["Y", 0.0927, 0.6528, 0.6547], ["O", 0.9472, 0.4403, 0.6458], ["O", 0.026, 0.8511, 0.8852], ["O", 0.1474, 0.2634, 0.2906], ["Mg", 0.9471, 0.1216, 0.4099], ["O", 0.0768, 0.4966, 0.8726], ["O", 0.3229, 0.2469, 0.4477], ["Mg", 0.9714, 0.2571, 0.299], ["O", 0.4515, 0.0053, 0.7425], ["Mg", 0.4691, 0.5842, 0.3441], ["O", 0.9053, 0.1405, 0.7676], ["O", 0.7056, 0.9818, 0.5586], ["O", 0.4885, 0.2894, 0.5362], ["O", 0.4038, 0.2921, 0.2183], ["O", 0.1258, 0.317, 0.6833], ["Y", 0.2045, 0.7851, 0.5305], ["O", 0.3017, 0.129, 0.3105], ["Mg", 0.7273, 0.6921, 0.4404], ["O", 0.8413, 0.5777, 0.2926], ["O", 0.3353, 0.5638, 0.2765], ["Y", 0.2798, 0.2868, 0.3699], ["Y", 0.0449, 0.6539, 0.3367], ["Y", 0.6578, 0.4658, 0.3559], ["O", 0.0097, 0.4461, 0.3198], ["Y", 0.782, 0.9367, 0.739], ["O", 0.0703, 0.8092, 0.6973], ["Mg", 0.1336, 0.2733, 0.7577], ["Mg", 0.9697, 0.8386, 0.638], ["Mg", 0.2277, 0.5139, 0.819], ["O", 0.7017, 0.2473, 0.7091], ["O", 0.3951, 0.4749, 0.5055], ["O", 0.939, 0.9529, 0.2629], ["O", 0.5154, 0.3049, 0.78], ["Mg", 0.0465, 0.9209, 0.5408], ["O", 0.5737, 0.3085, 0.4132], ["Mg", 0.1023, 0.069, 0.3031], ["O", 0.5344, 0.996, 0.4059], ["O", 0.1124, 0.0145, 0.6133], ["Mg", 0.7525, 0.3958, 0.6523], ["O", 0.4457, 0.7411, 0.3751], ["O", 0.2656, 0.7972, 0.3188], ["Y", 0.5804, 0.964, 0.491], ["O", 0.1902, 0.6186, 0.5834], ["O", 0.8419, 0.8673, 0.3978], ["Mg", 0.8445, 0.7468, 0.847], ["O", 0.2721, 0.2888, 0.5868], ["Y", 0.5553, 0.6914, 0.8524], ["Mg", 0.8228, 0.9494, 0.5053], ["O", 0.322, 0.4503, 0.763], ["Y", 0.4163, 0.1224, 0.4584], ["O", 0.4642, 0.4154, 0.3136], ["O", 0.2945, 0.709, 0.8128], ["O", 0.4907, 0.6575, 0.612], ["Y", 0.9124, 0.2855, 0.7069], ["Y", 0.1264, 0.7304, 0.8412], ["Mg", 0.52, 0.4153, 0.4658], ["O", 0.7042, 0.5168, 0.6072], ["O", 0.6518, 0.291, 0.3115], ["Mg", 0.3757, 0.7431, 0.6144], ["O", 0.4029, 0.1468, 0.6691], ["Y", 0.6918, 0.8451, 0.618], ["Mg", 0.8921, 0.2733, 0.4812], ["O", 0.0108, 0.7651, 0.4911], ["O", 0.2821, 0.475, 0.3872], ["O", 0.6546, 0.5801, 0.8332], ["O", 0.6382, 0.7508, 0.3156], ["O", 0.7886, 0.5421, 0.7156], ["Mg", 0.4192, 0.2911, 0.7155], ["O", 0.7157, 0.5544, 0.494], ["Y", 0.5505, 0.0674, 0.6594], ["Mg", 0.8344, 0.4013, 0.2796], ["Mg", 0.6762, 0.5851, 0.6737], ["O", 0.7492, 0.2798, 0.8196], ["O", 0.0625, 0.3026, 0.4468], ["O", 0.1955, 0.9167, 0.8022], ["O", 0.2531, 0.9969, 0.521], ["Y", 0.3728, 0.3508, 0.8296], ["Y", 0.2509, 0.9919, 0.7248], ["O", 0.3793, 0.9173, 0.6018], ["Y", 0.9392, 0.2836, 0.8336], ["Mg", 0.8038, 0.1598, 0.5888], ["O", 0.8655, 0.2716, 0.2402], ["O", 0.8492, 0.834, 0.5676], ["H", 0.8888, 0.9812, 0.2418], ["H", 0.2415, 0.5179, 0.2886], ["H", 0.7885, 0.1925, 0.2266], ["H", 0.3328, 0.207, 0.2048], ["H", 0.7907, 0.8936, 0.9137], ["H", 0.3526, 0.1139, 0.8756], ["H", 0.1113, 0.5, 0.9069], ["H", 0.0242, 0.8688, 0.9212]]}, "definitions": "The barrier for holes is the channel's valence edge less the insulator's, and that for electrons is the insulator's conduction edge less the channel's. By our own rule, the glass's valence edge passes over one filled level for every 20 anions, which in oxides usually puts it 0.2 to 0.7 eV under the highest, and with nitrogen can put it further. Its conduction edge passes over up to as many empty levels that are spread over fewer than ten atoms.", "run_times": ["r²SCAN and HSE06 on the channel in our DFT code, 2 runs (3 to 12 atoms): 24 to 45 s each on 16 vCPUs (AMD EPYC, Intel Xeon).", "melt, quench and vibrations of the glass with PET-MAD, 6 runs (108 atoms): 1,428 to 1,977 s each on 4 vCPUs (AMD EPYC).", "r²SCAN relaxation of the glass in our DFT code, 6 runs (108 atoms): 84 to 479 s each on 16 vCPUs (AMD EPYC, Intel Xeon).", "levels of the glass in our DFT code, once with HSE06 and twice with dielectric-dependent PBE0, 6 runs (108 atoms): 195 to 563 s each on 16 vCPUs (AMD EPYC, Intel Xeon).", "melt and quench of the film with PET-MAD, 16 runs (147 atoms): 1,345 to 2,905 s each on 4 vCPUs (AMD EPYC, Intel Xeon).", "relaxation of the sheet on the film with PET-MAD and D3, 16 runs (183 atoms): 555 to 850 s each on 4 vCPUs (AMD EPYC).", "r²SCAN+rVV10 relaxation of the stack in our DFT code, 16 runs (183 atoms): 96 to 164 s each on 16 vCPUs (AMD EPYC, Intel Xeon)."]}